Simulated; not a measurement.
{"formula": "MgPd15Cu4", "space_group": "P4/mmm", "property": "optical response and colour of a metal", "method": {"name": "r²SCAN", "program": "dft", "known_error": "In our tests on 21 metals, its reflectance near 633 nm missed the measured one by 4 percentage points in the median, but by 19 to 28 in copper, TiN and AuAl₂, and in an earlier test by 38 in VN."}, "notes": ["The spectrum is that of independent particles, without local fields or spin–orbit coupling. The free electrons' damping isn't calculated, but taken as 0.1 eV. The transitions between bands are smeared by 0.1 eV, and their lifetimes, which would smooth peaks and dips, are left out.", "A reflectance is a flat surface's at normal incidence, and the colour is that of its mirror reflection in daylight. They and ε are means over polarisations. The film is free-standing and has that mean ε, and the sunlight is AM1.5G. The sphere is far smaller than the wavelength, and a value for a range is a mean over photon energy.", "r²SCAN puts the filled d bands of Cu too high, so any transitions from them begin too low, in a true metal by some tenths of an eV.", "The lowest plasmon is taken as the first energy at which ε₁ rises through zero with an ε₂ under 2, or under 5 if that zero is sharp."], "structure": {"cell": {"a": 3.86, "c": 19.235}, "sites": [["Mg", "1a", 0, 0, 0], ["Pd", "1c", 0.5, 0.5, 0], ["Pd", "2e", 0, 0.5, 0.5], ["Pd", "2h", 0.5, 0.5, 0.2035], ["Pd", "2h", 0.5, 0.5, 0.4013], ["Pd", "4i", 0, 0.5, 0.1043], ["Pd", "4i", 0, 0.5, 0.3025], ["Cu", "2g", 0, 0, 0.2035], ["Cu", "2g", 0, 0, 0.4011]], "relaxed_in": "r²SCAN", "starting_structure": "a calculated one from the Alexandria database"}, "values": {"unscreened_plasma_energy_of_free_electrons_eV": 5.45, "least_unscreened_plasma_energy_over_polarisations_eV": 5.13, "polarisation_of_plasmon_and_onset": "none, as they are those of the mean ε", "lowest_plasmon_eV": null, "interband_onset_eV": null, "reflectance_percent": {"450 nm": 63, "550 nm": 66, "633 nm": 68, "650 nm": 69}, "permittivity_at_633_nm": {"ε1": -13, "ε2": 18}, "interband_ε2": {"0.5 eV": 83, "0.75 eV": 45, "1 eV": 33, "1.25 eV": 26, "1.5 eV": 23, "2 eV": 17, "3 eV": 9.6, "5 eV": 5.4}, "plasmonic_quality_−ε1/ε2_at_633_nm": 0.69, "colour_CIELAB": {"L*": 85, "a*": 1, "b*": 3, "C*": 3}, "sunlight_absorbed_by_an_opaque_piece_percent": 27, "daylight_through_a_10_nm_film_percent": 24, "width_of_hyperbolic_range_eV": 0.0, "absorption_of_a_small_sphere_in_water_um2_per_um3": {"400 to 700 nm": 17, "700 to 1350 nm": 3.7}, "mean_interband_ε2_from_800_to_2500_nm": 38}, "ground_state": {"method": "r²SCAN", "program": "dft", "energy_above_hull_meV_per_atom": 12, "magnetic_order": "none"}, "notes_on_the_results": {"notes": ["The free electrons' plasma energy is 5.45 eV (5.6 across c and 5.1 along c). The mean ε₁ first rises through zero at 7.43 eV, but with an ε₂ of 2.1 that is too damped to count as a plasmon. With such a loss a zero counts only if its width is under a fifth of its energy, and this one's width is 5.41 eV. The mean ε has no plasmon up to 24 eV.", "The mean ε₂ of the transitions between bands is already over 1 at 0.3 eV, the lowest energy that is looked at, so no onset is given.", "The absorption of a small sphere of it in water has no strong, clear peak between 0.5 and 5 eV, but rises to 92 μm² per μm³ by 5 eV. The sphere's plasmon needs ε₁ near −3.5 and a small ε₂."]}, "run_times": {"this_property": ["r²SCAN single point with independent-particle optics (20 atoms, 256 k-points, 128-point k-mesh for the optics, 344 bands, k·p interpolation between the k-points): 8.0 min on 4 vCPUs (Intel Xeon)."]}}